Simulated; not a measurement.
{"formula": "Ba4Nb2TeO12", "space_group": "R3m", "property": "point defect", "of": {"defect": "Dy on Ba's site", "site": ["Ba", "3a", 0, 0, 0]}, "method": {"name": "r²SCAN supercell at one k-point, searched from several starting structures in PBEsol, corrected for its size, and set against HSE06's band edges, with the 4f electrons of Dy held in the core, as many as Dy³⁺ has", "program": "VASP 6.6.1, with our DFT code for the band edges and the permittivity, and pydefect 0.10.1 for the correction", "known_error": "This sort of defect wasn't checked systematically, but donors' levels deeper than 0.1 eV were 0.4 eV from measured ones on average, and anion vacancies' 0.6 eV; any level at which the 4f shell of Dy gains or loses an electron is missing, and so is any charge that needs one; formation energies were 0.5 eV off for Schottky and Frenkel pairs, nearly all in halides, and a like calculation of neutral oxygen vacancies was 0.8 eV off."}, "notes": ["The 4f electrons of Dy are held in the core, so any band edge, level or trapping that they would bring is left out.", "This Dy has its usual valence at a charge of +1, so at −1 the last electrons may be trapped on the host's atoms beside it. Only the nearest neighbours are listed, so longer bonds may be left out. In such a compound of Nb, HSE06's gap may be too wide as well as too narrow, and the levels' depths err with it. The edges' error also passes into the formation energies of charged states, and of those with a shallow or localised carrier.", "The remaining notes are on the crystal's structure and ground state.", "In a wide-gap oxide of Ti, V, Nb, Ta, Mo or W, the gap in r²SCAN is typically 0 to 15% below the measured edge of absorption, by our tests."], "values": {"host_band_gap_eV": 4.43, "stable_charges": [1, -1], "transition_levels": [{"charges": "+1/-1", "above_valence_band_eV": 2.74, "below_conduction_band_eV": 1.69}], "formation_energy_with_fermi_level_at_valence_band_top_eV": {"+1": -1.28, "0": 2.05, "-1": 4.2}, "formation_energy_with_fermi_level_in_mid_gap_eV": 0.93, "growth_for_these_energies": {"favours_the_defect": "most", "chemical_potentials_from_elements_at_0_K_eV": {"Dy": -8.2, "Ba": -5.39}, "in_equilibrium_with": ["solid Ba₃Te₂O₉ from the Materials Project", "solid BaTeO₃ from the Materials Project", "solid Dy₂TeO₆ from the Materials Project"]}}, "structure": {"cell": {"a": 5.793, "c": 28.393}, "sites": [["Ba", "3a", 0, 0, 0], ["Ba", "3a", 0, 0, 0.1478], ["Ba", "3a", 0, 0, 0.4228], ["Ba", "3a", 0, 0, 0.576], ["Nb", "3a", 0, 0, 0.2854], ["Nb", "3a", 0, 0, 0.8642], ["Te", "3a", 0, 0, 0.7063], ["O", "9b", 0.161, 0.839, 0.7402], ["O", "9b", 0.1695, 0.8305, 0.5023], ["O", "9b", 0.1711, 0.8289, 0.9172], ["O", "9b", 0.1721, 0.8279, 0.3299]], "relaxed_in": "r²SCAN", "starting_structure": "a guess, made by putting other elements into another crystal's structure, and relaxing or resizing it with learned potentials"}, "ground_state": {"method": "r²SCAN", "program": "our DFT code", "energy_above_hull_meV_per_atom": 1, "magnetic_order": "none"}, "notes_on_the_results": {"notes": ["Charges from +1 to −1 were calculated, in a supercell of 57 atoms whose images lie 10.0 Å apart. There, at one mean-value k-point, away from Γ, VASP relaxed 14 defect structures with PBEsol, and then, with r²SCAN, the best at each charge that the defect held. A relaxation stops, often at its first step in the second functional, once it is predicted to gain under 4 meV more in the first or 8 meV in the second, and that gain is counted. One that runs out of steps may have up to 50 meV left. The size correction (after Kumagai and Oba) uses a static permittivity of 17 to 35 by axis. Of three sites it is on the one that is lowest at a charge of +1, by 0.23 and 0.98 eV in PBEsol. Its other charges were started only there, and on another site its levels may differ. Of the four sites that Ba has, only three were calculated.", "Aligned by the mean electrostatic potential, HSE06's valence-band top lies 0.80 eV below r²SCAN's, and its conduction-band bottom 0.33 eV above r²SCAN's, whose gap is 3.31 eV with the supercell's settings. These values leave out spin–orbit coupling, which narrows the ground state's gap by 0.02 eV. Unless it is said below, a deep level stays put while those edges move, so its depth changes by that edge's shift.", "The level (+1/−1) takes more than one electron at once (negative U), and there the charge 0 lies 0.59 eV higher.", "At a charge of +1, it has 8 O at 2.25 to 2.99 Å, where Ba had 12 O at 2.71 to 2.91 Å (of which 4 O are now 3.23 to 3.36 Å away), and lies 0.5 Å off the site. At a charge of −1, it has 7 O at 2.26 to 2.80 Å, where Ba had 12 O at 2.71 to 2.91 Å (of which 5 O are now 3.23 to 3.44 Å away), and lies 0.4 Å off the site, and 3 O atoms have moved 0.6 to 0.7 Å towards the defect's site.", "These energies put the crystal 1 meV per atom above its competing phases of other formulas, which is within the functional's error, so it is taken as level with them, which narrows the chemical potentials' range or fixes them.", "O₂ is taken as no richer than at 1000 K and 1 bar, and all else is at 0 K. With the Fermi level less than 1.28 eV above the valence-band top, or less than 0.24 eV below the conduction-band bottom, its energy is below zero, so it would form until it had pushed the Fermi level back."]}, "run_times": {"this_property": ["Our DFT code, r²SCAN single point (19 atoms, 32 k-points): 12 s on 4 vCPUs (AMD EPYC).", "Our DFT code, HSE06 single point with band energies (19 atoms, 25 k-points, bands at 3 k-points): 44 s on 16 vCPUs (AMD EPYC).", "Our DFT code, r²SCAN single point with band energies (19 atoms, 64 k-points, bands at 4 k-points): 14 s on 4 vCPUs (AMD EPYC).", "Our DFT code, r²SCAN DFPT Γ-point phonons, permittivity and Born charges with their ground state (19 atoms, 32 k-points, further k-points of its own for the field's response): 43 s on 16 vCPUs (AMD EPYC).", "pydefect, finite-size charge corrections, 12 runs: 2 to 3 s each on 4 vCPUs (Intel Xeon), summing to 26 s.", "Its runs, timed or not, include those on the perfect crystal, and any on an element, but not those behind its hull of competing phases."]}}